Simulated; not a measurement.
{"formula": "SmMgPt", "space_group": "P-62m", "property": "electric field gradients and quadrupole couplings", "method": {"name": "r²SCAN", "program": "our DFT code", "known_error": "These runs use's own PAW data, which differ from the ground state's."}, "notes": ["The gradients are for atoms at rest. Vzz is the tensor's principal value of largest size. A coupling is the size of eQVzz/h, for the isotope's tabulated quadrupole moment Q (Stone, IAEA, INDC(NDS)-0833, 2021). A site's number counts its element's sites in the structure's order.", "Spin–orbit coupling is left out, which can move the gradients at and beside Pt. In our tests it moved some heavy elements' by next to nothing, and Bi's in Bi₂Se₃ by over half.", "In our tests on five metals of lanthanides with 4f in the core, each relaxed in both codes, our DFT code's and VASP's gradients at atoms other than the lanthanide and Pt differed by up to a quarter, and small ones and their asymmetries by more.", "Any hyperfine field from the 4f moments of Sm is left out.", "The remaining notes are on the crystal's structure and ground state.", "Sm is calculated as trivalent, with its 4f electrons held in the core, so their moment and levels are left out. Its PAW file is pslibrary's, regenerated with an added f projector that was set by agreement with VASP.", "The ground state's values with spin–orbit coupling are our DFT code's without it, plus the changes that VASP finds in r²SCAN, since our DFT code can't add it with our PAW files that hold 4f electrons in the core."], "caution": "Some of these results are doubtful; see the notes after them.", "structure": {"cell": {"a": 7.466, "c": 4.092}, "sites": [["Sm", "3f", 0.4119, 0, 0], ["Mg", "3g", 0.7588, 0, 0.5], ["Pt", "1a", 0, 0, 0], ["Pt", "2d", "1/3", "2/3", 0.5]], "relaxed_in": "r²SCAN", "starting_structure": "a measured one from the Crystallography Open Database"}, "values": {"sites": {"Sm": {"Vzz_1e21_V_per_m2": null}, "Mg": {"Vzz_1e21_V_per_m2": 0.76, "asymmetry": 0.59, "isotope": "25Mg", "quadrupole_coupling_size_MHz": 3.67, "highest_NQR_line_MHz": 1.04}, "Pt1": {"Vzz_1e21_V_per_m2": 7.13, "asymmetry": 0.0, "Vzz_axis": "along c"}, "Pt2": {"Vzz_1e21_V_per_m2": 22.1, "asymmetry": 0.0, "Vzz_axis": "along c"}}}, "ground_state": {"method": "r²SCAN", "program": "our DFT code", "energy_above_hull_meV_per_atom": 0, "magnetic_order_without_4f_moments": "none"}, "notes_on_the_results": {"notes": ["In 10²¹ V/m², Vzz comes out as −3.63 (asymmetry 0.61) at Sm. That isn't given as a value, since the 4f electrons are frozen as a round shell, which leaves out their own gradient.", "By Löwdin's projections in our DFT code, Pt1's d orbitals hold 9.32 electrons, and dxy + dx²−y² − (dxz + dyz)/2 − dz² is −0.08, with z along the axis of Vzz; Pt2's d orbitals hold 9.15 electrons, and dxy + dx²−y² − (dxz + dyz)/2 − dz² is +0.04, with z along the axis of Vzz. These counts move charge from anions to cations, so they compare only between sites with like neighbours, and to about 0.03 electron. A positive imbalance makes Vzz more positive, but uneven p orbitals, which aren't counted, often outweigh it.", "The gradient at Pt1 and Pt2 is what is left of large parts that cancel.", "At Mg, a coarser mesh of k-points may change the gradient by up to a quarter, or by 0.04 × 10²¹ V/m² where it is small.", "We haven't compared a gradient at Pt1 and Pt2 with measurement, so the known error doesn't cover it."]}, "run_times": {"this_property": ["Our DFT code, r²SCAN single point with electric field gradients (9 atoms, 2,420 k-points): 58 s on 4 vCPUs (Intel Xeon).", "Our DFT code, r²SCAN single point with electric field gradients on a coarser k-mesh as a check (9 atoms, 1,296 k-points): 60 s on 4 vCPUs (Intel Xeon).", "Our DFT code, r²SCAN single point (9 atoms, 588 k-points): 30 s on 4 vCPUs (AMD EPYC).", "Together these used 9.9 vCPU-minutes."]}}